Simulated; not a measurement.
{"formula": "Eu4Sb2O", "space_group": "I4/mmm", "property": "magnetic moments under pressure", "method": {"name": "r²SCAN+rVV10, from cells of slightly less and more volume with the shape and atoms relaxed, at 0 K", "program": "dft", "known_error": "In our tests of r²SCAN on three strongly magnetic metals, the net moment's fall with pressure was within 12% of the measured one in two of them, but three times too small in YFe₂, and in 29 crystals whose d ln m/d ln V was 1 or more, another meta-GGA found no magnetic order in half, and typically differed by a factor of two in the rest."}, "notes": ["The values leave out spin–orbit coupling.", "The remaining notes are on the crystal's structure and ground state.", "r²SCAN can make the volume of a compound of divalent Eu 5% too small."], "caution": "The crystal's structure or ground state is in some doubt; see the notes after the results.", "values": {"log_moment_slope_with_log_volume": 0.0, "hydrostatic_bulk_modulus_GPa": 51.1}, "structure": {"cell": {"a": 4.839, "c": 16.73}, "sites": [["Eu", "4c", 0, 0.5, 0], ["Eu", "4e", 0, 0, 0.1661], ["Sb", "4e", 0, 0, 0.3618], ["O", "2a", 0, 0, 0]], "relaxed_in": "r²SCAN+rVV10", "starting_structure": "a calculated one from the Materials Project"}, "ground_state": {"method": "r²SCAN+rVV10", "program": "dft", "energy_above_hull_meV_per_atom": 0, "magnetic_order": "ferromagnetic"}, "notes_on_the_results": {"notes": ["With 2% less and more volume (steps of 0.02 in ln V), and the shape and atoms relaxed, in the same magnetic order, the pressure changes by +1.07 and −0.98 GPa, which is a bulk modulus of 51.1 GPa. Each 1% of volume changes a by 0.31% and c by 0.37%.", "The integral of the spin density's size, which is 4.11 μB per atom, changes by 0.00% when squeezed and by 0.00% when stretched, so d ln m/d ln V is 0.00. The net moment doesn't change.", "The remaining notes are on the crystal's structure and ground state.", "r²SCAN puts europium's filled 4f states too high, which often closes a gap, and then makes its magnetic order unreliable. In that functional the crystal's electrons nearly fill whole bands, so the real one may well be a semiconductor.", "Spin–orbit coupling takes the ground state's density of states at the Fermi level from 0.08 to 0.22 per eV per atom.", "r²SCAN+rVV10 can choose the wrong magnetic order in a metal."]}, "run_times": {"this_property": ["r²SCAN+rVV10 relaxation in a fixed cell, 5 runs (7 atoms, 512 k-points, spin-polarised): from 17 s (1 step) to 36 s (3 steps) on 16 vCPUs (AMD EPYC), summing to 2.2 min."]}}